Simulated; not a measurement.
{"series": "Loss of OtBu from MH(OtBu) as a radical, in the gas", "what_changes": "the central atom, M", "about": "These values are gathered from the members' own records, and the series may have further members that aren't given here. A pair of members is compared in the methods that have both. The methods disagree on it if two put it in opposite orders, each by more than any stated margin, and it's otherwise too close to tell if one is within that margin. Signs are counted likewise. A percentage is null where the mean size is within the margin. Agreement between methods doesn't show that they're right.", "quantities": [{"quantity": "the reaction's enthalpy at 298 K, in kJ/mol", "methods_and_checks": ["Single points, in Gaussian bases, on PBE0-D3(BJ) structures, with shared vibrational and spin–orbit terms. CCSD(T) is in a triple-zeta basis, with MP2's correction to quadruple zeta. A member may never have been made. The check that follows covers only the members that are marked as within it. On 36 measured main-group bond enthalpies (nearly all to H, halogens or alkyls, and none of them to Ga or In), ωB97M-V is off by a mean of 10 kJ/mol (3.1%), and passes the marks that were set beforehand."], "members": [{"member": "ZnH(OtBu)", "note": "ωB97M-V's reaction energy is 29 kJ/mol below CCSD(T)'s 412 (both electronic), so the main value is unsure.", "ωB97M-V": 371.3, "PBE0-D3(BJ)": 353.0, "r²SCAN-D4": 356.3, "ωB97M(2)": 383.6, "CCSD(T)": 399.8}, {"member": "SeH(OtBu)", "ωB97M-V": 212.5, "PBE0-D3(BJ)": 208.3, "r²SCAN-D4": 202.2, "ωB97M(2)": 225.2, "CCSD(T)": 221.4}, {"member": "TeH(OtBu)", "note": "TeH has a degenerate ground state, whose spin–orbit lowering (about 22 kJ/mol to first order) is treated only roughly, and may be missed in part or wholly. Every method shares that error.", "ωB97M-V": 200.1, "PBE0-D3(BJ)": 195.5, "r²SCAN-D4": 189.4, "ωB97M(2)": 213.2, "CCSD(T)": 211.9}], "agreement": {"margin": 4.0, "all methods": {"on_each_member's_sign": {"agree": 3, "disagree": 0}, "on_each_pair's_order": {"agree": 3, "disagree": 0}}, "PBE0-D3(BJ) against ωB97M-V": {"on_each_member's_sign": {"agree": 3, "disagree": 0}, "on_each_pair's_order": {"agree": 3, "disagree": 0}, "mean_difference": -9.03, "mean_absolute_difference_as_percent_of_the_mean_size": 3.5, "mean_absolute_difference_in_changes_between_members_as_percent_of_their_mean_size": 8.2}, "r²SCAN-D4 against ωB97M-V": {"on_each_member's_sign": {"agree": 3, "disagree": 0}, "on_each_pair's_order": {"agree": 3, "disagree": 0}, "mean_difference": -12.0, "mean_absolute_difference_as_percent_of_the_mean_size": 4.6, "mean_absolute_difference_in_changes_between_members_as_percent_of_their_mean_size": 2.7}, "ωB97M(2) against ωB97M-V": {"on_each_member's_sign": {"agree": 3, "disagree": 0}, "on_each_pair's_order": {"agree": 3, "disagree": 0}, "mean_difference": 12.7, "mean_absolute_difference_as_percent_of_the_mean_size": 4.9, "mean_absolute_difference_in_changes_between_members_as_percent_of_their_mean_size": 0.5}, "CCSD(T) against ωB97M-V": {"on_each_member's_sign": {"agree": 3, "disagree": 0}, "on_each_pair's_order": {"agree": 3, "disagree": 0}, "mean_difference": 16.4, "mean_absolute_difference_as_percent_of_the_mean_size": 6.3, "mean_absolute_difference_in_changes_between_members_as_percent_of_their_mean_size": 11.4}}}, {"quantity": "the length of the bond that breaks, in Å", "methods_and_checks": ["Relaxed in PBE0-D3(BJ), in the DFT code. On 33 measured gas-phase bond lengths, PBE0-D3(BJ) is off by a mean of 0.009 Å (0.5%), and passes the marks that were set beforehand."], "members": [{"member": "ZnH(OtBu)", "PBE0-D3(BJ)": 1.764}, {"member": "SeH(OtBu)", "PBE0-D3(BJ)": 1.793}, {"member": "TeH(OtBu)", "PBE0-D3(BJ)": 1.958}]}]}